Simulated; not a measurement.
{"material": "amorphous SiO₂/largely crystalline HfO₂ with an oxide layer of 75% La and 25% Zr", "family": "dipole layers between amorphous silica and largely crystalline hafnia", "design": {"dopant": "La", "codopant": "Zr", "share": 25}, "added_cations_1e14_per_cm2": {"La": 5.44, "Zr": 1.81}, "method": "Learned potentials made this structure. NEP89 quenched the two films, and PET-MAD relaxed them, and then, with every mass set to 25 u, melted the middle of the stack at 5000 K, held it at 3200 K for 4.5 ps, cooled it to 1400 K in 9 ps and then to 100 K, and relaxed it. r²SCAN at 500 eV (PAW, Γ point, dipole correction) then relaxed it for up to 12 steps, towards 0.12 eV/Å. Atoms tagged 0 stayed where the potentials put them, and those tagged 2 moved as one body. The undoped stacks' and crystalline oxides' values were calculated beforehand in the DFT code, with the same PAW files. A threshold shift is the vacuum step of a blank, which is the same stack with a layer of HfO₂, less this stack's.", "check_against_measurements": "This method missed its check: for six elements, differences between mean shifts were 0.32 V off, where 0.25 was allowed and predicting no change gives 0.44. That supports a large change's direction, and not its size. The other quantities are unchecked. No measured shift was compared for Zr.", "limits": "There is no silicon channel, gate metal or fixed charge, and the layer was put at the interface by hand. The potentials have no explicit long-range electrostatics. PET-MAD's energies favour large dipoles more than r²SCAN's do, so it probably exaggerates differences between layers. The slab's free faces can set its gap. The melt's height is fixed by an assumed volume for each oxide, which the added thickness mostly repeats.", "note": "This is one small glass. Its step scatters from glass to glass by 0.6 to 1.2 V, depending on the layer, so only the mean of many is a prediction. A state's shares are as the DFT code divides it among the atoms, and another division would give other shares.", "zero_of_the_shifts": "The blank only adds HfO₂ to HfO₂, which should shift nothing, yet its vacuum step lies 0.26 ± 0.05 V from that of the stack with no layer, for an unknown cause. So the zero of these shifts is unsure by about that much, and those from the blank were mostly more negative than the measured ones.", "threshold_shift_of_all_cells_V": {"mean": -0.582, "standard_error": 0.071, "cells": 128, "mean_from_the_stack_with_no_layer": -0.317}, "r2SCAN": {"vacuum_step_hafnia_less_silica_eV": -2.408, "slab_gap_eV": 4.124, "highest_filled_state_shares": {"Si": 0.02, "O": 0.95, "Hf": 0.01, "La": 0.02, "Zr": 0.0}, "lowest_empty_state_shares": {"Si": 0.0, "O": 0.4, "Hf": 0.59, "La": 0.0, "Zr": 0.0}, "threshold_shift_V": 0.103, "largest_force_left_eV_per_angstrom": 0.721, "dopants": {"La": {"effective_coordination_number": 6.22, "oxygen_bond_angstrom": 2.468, "share_of_its_oxygens_on_Si": 0.6, "share_of_its_oxygens_on_Hf": 0.53}, "Zr": {"effective_coordination_number": 6.02, "oxygen_bond_angstrom": 2.114, "share_of_its_oxygens_on_Si": 0.46, "share_of_its_oxygens_on_Hf": 0.46}}, "Si_O_Si_bridges": 38, "oxygens_on_one_Si": 20, "O_O_bonds": 0}, "structure_from_the_learned_potentials": {"cell_angstrom": [10.5, 10.5, 30.0], "elements": "Si O Si Si Si O O Si O O Si O O O O O Si O Si O O O O Si O Si Si O O O O Si O O O Si Si Si O O O Si Si Si Si O Si O O O O O O Si O O Si O O O O O O O O O Si O O Si O O Hf Hf O O O O Hf O Hf O O O O O O O Hf O O O O Hf Hf O O O Hf Hf O O Hf Hf O O O Hf O O O O O O O Hf Hf O Hf O O O O O O O O Hf O Hf O Hf Hf O O Hf O Hf O Hf O Hf Hf O La O O La O O O O La Zr O O O O O La O La Zr La O", "tags": "000101000001100001110101011000110100001110110110101011000011010011101011212221211122111211212222122122212211221122212211112211121211211221221111111111111111111111111", "positions_angstrom": [[4.517, 4.554, 6.452], [3.075, 4.313, 7.145], [4.161, 9.939, 6.469], [6.77, 3.234, 13.019], [8.043, 7.101, 6.534], [4.192, 0.556, 10.55], [4.951, 3.144, 5.795], [3.866, 0.668, 8.95], [1.1, 3.578, 8.812], [8.564, 9.489, 8.9], [5.426, 1.963, 6.812], [8.038, 2.23, 12.824], [10.48, 6.407, 15.617], [9.339, 2.092, 8.54], [1.422, 2.11, 6.704], [8.844, 5.83, 5.938], [1.598, 0.598, 7.285], [6.636, 0.172, 12.204], [10.385, 7.38, 12.083], [9.455, 4.596, 13.251], [9.036, 8.365, 6.596], [6.678, 4.199, 11.713], [6.899, 2.22, 7.378], [7.376, 7.726, 12.538], [2.257, 0.732, 8.764], [5.671, 5.45, 11.41], [8.133, 0.637, 12.535], [7.51, 6.721, 8.032], [4.508, 1.939, 8.166], [8.569, 0.456, 6.643], [7.555, 8.5, 11.127], [8.815, 9.292, 10.462], [5.689, 4.797, 7.558], [1.282, 4.449, 17.372], [2.621, 10.382, 6.249], [6.006, 6.187, 8.331], [9.541, 4.578, 6.653], [8.461, 1.982, 7.159], [4.178, 5.069, 11.744], [5.861, 6.018, 9.909], [9.083, 10.437, 13.65], [9.264, 9.726, 7.433], [1.738, 0.445, 16.287], [3.618, 8.056, 14.614], [1.624, 3.633, 7.259], [1.69, 4.372, 14.947], [0.882, 3.498, 16.06], [5.227, 0.574, 5.997], [6.963, 4.103, 14.406], [0.638, 4.596, 6.394], [3.489, 6.402, 14.477], [5.017, 7.252, 7.61], [5.347, 2.42, 13.176], [6.303, 9.242, 15.175], [9.304, 4.631, 8.287], [4.519, 5.859, 5.461], [5.155, 7.275, 5.984], [0.322, 10.137, 7.478], [9.05, 0.255, 11.173], [0.702, 8.251, 13.153], [6.736, 7.377, 5.6], [7.084, 8.577, 13.896], [4.384, 8.617, 5.562], [4.37, 9.854, 8.108], [6.22, 6.635, 12.434], [9.672, 3.726, 10.704], [10.44, 4.358, 12.002], [8.979, 3.137, 6.137], [10.136, 8.375, 10.79], [10.008, 3.449, 9.172], [2.049, 2.562, 18.864], [8.906, 7.214, 12.867], [3.697, 2.93, 23.019], [1.814, 6.757, 20.37], [8.94, 1.519, 22.534], [3.699, 1.557, 24.494], [1.95, 4.047, 22.717], [3.703, 7.557, 20.698], [0.198, 2.933, 23.014], [5.308, 2.614, 18.772], [5.571, 6.76, 20.302], [1.155, 10.276, 17.666], [5.446, 1.519, 22.533], [3.695, 6.817, 24.464], [8.938, 0.123, 18.69], [0.926, 10.281, 15.063], [7.123, 0.195, 20.407], [1.952, 9.304, 22.705], [6.961, 3.905, 19.1], [1.116, 3.319, 12.304], [7.198, 4.378, 24.538], [2.271, 4.942, 19.809], [3.694, 4.375, 24.539], [0.2, 8.187, 22.985], [5.446, 5.525, 24.103], [8.946, 4.044, 22.722], [7.767, 6.563, 15.548], [3.703, 9.613, 24.523], [8.95, 0.263, 24.111], [0.075, 9.348, 19.07], [5.445, 4.045, 22.727], [0.2, 4.378, 24.532], [7.2, 8.184, 22.99], [1.98, 6.159, 15.976], [0.197, 6.817, 24.457], [5.443, 6.772, 22.511], [0.302, 0.263, 20.445], [8.882, 1.416, 20.335], [5.455, 9.302, 22.708], [1.95, 6.777, 22.507], [3.352, 0.311, 16.482], [5.755, 7.837, 18.626], [7.195, 1.559, 24.495], [0.202, 9.615, 24.523], [0.199, 1.558, 24.484], [5.308, 1.239, 20.282], [3.702, 8.185, 22.987], [7.195, 6.818, 24.466], [2.101, 1.377, 20.466], [7.421, 5.56, 20.152], [3.564, 0.085, 20.046], [9.0, 3.046, 19.043], [8.942, 6.774, 22.508], [7.204, 9.614, 24.529], [4.188, 3.639, 16.506], [3.748, 2.546, 20.957], [1.474, 2.036, 16.15], [1.949, 5.525, 24.096], [5.591, 0.072, 18.329], [7.195, 2.931, 23.02], [10.384, 5.617, 19.997], [8.891, 6.884, 20.405], [8.947, 5.525, 24.098], [2.936, 1.288, 13.132], [7.176, 8.045, 20.829], [5.452, 0.263, 24.112], [1.953, 1.521, 22.532], [8.824, 4.969, 15.048], [8.95, 9.302, 22.706], [1.953, 0.263, 24.109], [5.04, 8.218, 15.55], [0.415, 3.865, 19.24], [3.539, 4.125, 18.373], [5.115, 5.062, 19.32], [3.645, 8.963, 18.016], [9.791, 3.511, 16.0], [0.146, 8.043, 20.881], [3.164, 3.699, 13.177], [3.725, 9.07, 13.372], [2.473, 8.183, 15.801], [7.321, 9.368, 16.434], [1.606, 7.927, 18.772], [5.318, 1.684, 16.449], [7.198, 9.412, 18.752], [0.428, 5.921, 11.653], [7.088, 4.262, 17.195], [8.973, 8.052, 18.752], [0.269, 2.736, 20.905], [5.657, 0.132, 14.706], [5.692, 5.688, 16.04], [3.424, 6.011, 17.407], [0.983, 0.153, 12.822], [4.675, 0.412, 12.591], [9.484, 8.489, 15.114], [7.137, 2.659, 20.822]]}, "structure_after_r2SCAN": {"cell_angstrom": [10.5, 10.5, 30.0], "elements": "Si O Si Si Si O O Si O O Si O O O O O Si O Si O O O O Si O Si Si O O O O Si O O O Si Si Si O O O Si Si Si Si O Si O O O O O O Si O O Si O O O O O O O O O Si O O Si O O Hf Hf O O O O Hf O Hf O O O O O O O Hf O O O O Hf Hf O O O Hf Hf O O Hf Hf O O O Hf O O O O O O O Hf Hf O Hf O O O O O O O O Hf O Hf O Hf Hf O O Hf O Hf O Hf O Hf Hf O La O O La O O O O La Zr O O O O O La O La Zr La O", "tags": "000101000001100001110101011000110100001110110110101011000011010011101011212221211122111211212222122122212211221122212211112211121211211221221111111111111111111111111", "positions_angstrom": [[4.517, 4.554, 6.452], [3.075, 4.313, 7.145], [4.161, 9.939, 6.469], [6.808, 3.158, 12.889], [8.043, 7.101, 6.534], [4.214, 0.571, 10.511], [4.951, 3.144, 5.795], [3.866, 0.668, 8.95], [1.1, 3.578, 8.812], [8.564, 9.489, 8.9], [5.426, 1.963, 6.812], [8.054, 2.156, 12.599], [10.513, 6.413, 15.66], [9.339, 2.092, 8.54], [1.422, 2.11, 6.704], [8.844, 5.83, 5.938], [1.598, 0.598, 7.285], [6.682, 0.091, 11.995], [10.406, 7.214, 12.012], [9.471, 4.373, 13.408], [9.036, 8.365, 6.596], [6.707, 4.159, 11.618], [6.899, 2.22, 7.378], [7.406, 7.568, 12.424], [2.257, 0.732, 8.764], [5.661, 5.382, 11.356], [8.15, 0.542, 12.427], [7.51, 6.721, 8.032], [4.508, 1.939, 8.166], [8.569, 0.456, 6.643], [7.559, 8.331, 11.014], [8.864, 9.088, 10.406], [5.689, 4.797, 7.558], [1.646, 4.531, 17.039], [2.621, 10.382, 6.249], [6.006, 6.187, 8.331], [9.541, 4.578, 6.653], [8.461, 1.982, 7.159], [4.177, 4.949, 11.649], [5.846, 6.036, 9.902], [9.027, 10.489, 13.669], [9.264, 9.726, 7.433], [1.852, 0.574, 16.079], [3.72, 8.051, 14.345], [1.624, 3.633, 7.259], [1.656, 4.564, 14.613], [1.084, 3.615, 15.78], [5.227, 0.574, 5.997], [6.974, 3.913, 14.342], [0.638, 4.596, 6.394], [3.601, 6.413, 14.278], [5.017, 7.252, 7.61], [5.381, 2.356, 13.078], [6.391, 9.225, 14.947], [9.304, 4.631, 8.287], [4.519, 5.859, 5.461], [5.155, 7.275, 5.984], [0.322, 10.137, 7.478], [9.183, 0.003, 11.198], [0.638, 8.227, 13.026], [6.736, 7.377, 5.6], [7.161, 8.529, 13.705], [4.384, 8.617, 5.562], [4.37, 9.854, 8.108], [6.194, 6.528, 12.433], [9.667, 3.704, 10.713], [10.396, 4.174, 12.104], [8.979, 3.137, 6.137], [10.115, 8.054, 10.62], [10.008, 3.449, 9.172], [2.077, 2.582, 18.378], [8.911, 7.013, 12.742], [3.749, 2.944, 22.522], [1.891, 6.766, 19.847], [8.993, 1.534, 22.037], [3.752, 1.572, 23.997], [2.002, 4.062, 22.22], [3.761, 7.598, 20.188], [0.251, 2.948, 22.518], [5.4, 2.66, 18.322], [5.644, 6.79, 19.828], [1.411, 10.559, 17.588], [5.498, 1.534, 22.036], [3.747, 6.832, 23.968], [9.047, 0.144, 18.26], [0.891, 10.3, 15.051], [7.213, 0.227, 20.003], [2.005, 9.319, 22.208], [7.034, 3.919, 18.735], [0.99, 3.005, 12.344], [7.25, 4.393, 24.041], [2.321, 4.925, 19.466], [3.746, 4.39, 24.043], [0.253, 8.202, 22.489], [5.498, 5.54, 23.606], [8.998, 4.059, 22.226], [7.8, 6.529, 15.327], [3.756, 9.628, 24.027], [9.003, 0.278, 23.614], [0.159, 9.391, 18.67], [5.498, 4.06, 22.23], [0.252, 4.392, 24.035], [7.253, 8.199, 22.493], [2.033, 6.291, 15.766], [0.249, 6.832, 23.96], [5.495, 6.787, 22.014], [0.327, 0.24, 20.12], [8.957, 1.406, 19.903], [5.507, 9.317, 22.211], [2.002, 6.792, 22.01], [3.465, 0.416, 16.151], [5.854, 7.852, 18.171], [7.247, 1.574, 23.998], [0.254, 9.63, 24.027], [0.252, 1.573, 23.988], [5.374, 1.249, 19.816], [3.754, 8.2, 22.49], [7.247, 6.832, 23.969], [2.13, 1.37, 19.948], [7.481, 5.578, 19.773], [3.648, 0.095, 19.669], [8.984, 3.02, 18.67], [8.994, 6.789, 22.011], [7.256, 9.629, 24.032], [4.25, 3.762, 16.125], [3.784, 2.59, 20.429], [1.652, 2.144, 15.631], [2.001, 5.54, 23.599], [5.691, 0.119, 17.95], [7.247, 2.946, 22.524], [10.424, 5.648, 19.341], [8.975, 6.887, 19.899], [9.0, 5.54, 23.601], [2.98, 1.184, 13.049], [7.256, 8.078, 20.34], [5.505, 0.278, 23.615], [2.006, 1.536, 22.035], [8.747, 4.839, 15.199], [9.002, 9.317, 22.209], [2.005, 0.278, 23.612], [5.108, 8.244, 15.332], [0.393, 3.853, 18.656], [3.596, 4.13, 18.053], [5.236, 5.097, 18.85], [3.749, 9.023, 17.654], [10.063, 3.596, 16.258], [0.218, 8.036, 20.396], [3.142, 3.564, 13.026], [3.896, 8.987, 13.075], [2.55, 8.278, 15.476], [7.418, 9.348, 16.18], [1.623, 7.943, 18.245], [5.456, 1.831, 15.992], [7.286, 9.425, 18.361], [0.498, 5.715, 11.801], [7.367, 4.333, 16.841], [9.062, 8.088, 18.283], [0.329, 2.764, 20.386], [5.754, 0.104, 14.48], [5.646, 5.786, 15.818], [3.543, 6.169, 17.165], [0.906, 0.289, 12.792], [4.728, 0.334, 12.452], [9.513, 8.404, 14.969], [7.154, 2.681, 20.397]]}, "run_times": ["melt and quench of 2 cells with the learned potential PET-MAD, 64 runs (165 atoms): 2,070 to 5,464 s each on 4 vCPUs (AMD EPYC, Intel Xeon).", "r²SCAN relaxation, 128 runs (165 atoms): 116 to 907 s each on 16 vCPUs (AMD EPYC, Intel Xeon).", "HSE06 single point, 4 runs (165 atoms): 551 to 879 s each on 16 vCPUs (AMD EPYC, Intel Xeon)."]}